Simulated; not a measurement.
{"formula": "Si", "space_group": "Fd-3m", "property": "point defect", "of": {"defect": "interstitial As"}, "method": {"name": "DD-RSH-CAM supercell at one k-point, with the atoms relaxed from where r²SCAN left them after a search in PBEsol, and corrected for its size, with r²SCAN's changes of energy in a larger supercell of 128 atoms", "program": "VASP 6.6.1, with our DFT code for the band gap and the permittivities, our DFT code for the step to the valence-band top, and pydefect 0.10.1 for the correction", "known_error": "This sort of defect wasn't checked systematically, but donors' levels deeper than 0.1 eV were 0.4 eV from measured ones on average, and anion vacancies' 0.2 eV; those tests had no larger supercell and no relaxation in the hybrid. This method failed a later check on impurities in Si. It missed 2 of 9 measured levels, and we allowed at most a fifth. With each missed one put at a band edge, it was off by 11% of the gap on average, and a guess of mid-gap by 25%. That leaves out 24 more, which it hadn't settled or hadn't been run for. Any check of this hybrid's levels against measurement, here or in the notes, used r²SCAN's step from the supercell's highest filled level to the valence-band top. None was repeated with the hybrid's own step, which is used here. That step is calculated in our DFT code, and is taken to be the same in VASP."}, "notes": ["Each charge's spin was chosen at a k-point that splits degenerate levels, and in PBEsol unless another came close there, so a higher one may be the true one. Only its likeliest places were calculated, so a lower one may have been missed. Only the nearest neighbours are listed, so longer bonds may be left out."], "caution": "Some of these results are doubtful; see the notes after them.", "structure": {"origin_choice": 2, "cell": {"a": 5.444}, "sites": [["Si", "8a", 0.125, 0.125, 0.125]], "relaxed_in": "r²SCAN", "starting_structure": "a measured one from the Crystallography Open Database"}, "values": {"host_band_gap_eV": 1.08, "stable_charges": [1, 0, -1], "transition_levels": [{"charges": "+1/0", "above_valence_band_eV": 0.46, "below_conduction_band_eV": 0.62}, {"charges": "0/-1", "above_valence_band_eV": 0.85, "below_conduction_band_eV": 0.24}], "capture_of_a_carrier": {"charge_before": 1, "captures": "electron", "zero_phonon_line_eV": 0.62, "relaxation_energy_eV": 0.18, "mean_phonon_energy_meV": 30, "huang_rhys_factor": null, "classical_barrier_to_nonradiative_capture_eV": null, "emission_peak_if_radiative_eV": 0.44, "emission_width_at_300_K_eV": 0.24}}, "ground_state": {"method": "r²SCAN", "program": "our DFT code", "energy_above_hull_meV_per_atom": 0, "magnetic_order": "none"}, "notes_on_the_results": {"notes": ["Charges from +1 to −3 were calculated, in a supercell of 54 atoms whose images lie 11.5 Å apart. There, at one mean-value k-point, away from Γ, VASP relaxed 19 defect structures with PBEsol, and then, with r²SCAN, the best at each charge that the defect held. A relaxation stops, often at its first step in the second functional, once it is predicted to gain under 4 meV more in the first or 8 meV in the second, and that gain is counted. One that runs out of steps may have up to 50 meV left. The size correction (after Kumagai and Oba) uses a static permittivity of 11.7.", "VASP then relaxed the perfect cell and five of the defect's structures in DD-RSH-CAM, on the same lattice. The perfect cell's atoms hardly moved. The valence-band top is the perfect cell's highest level, moved by DD-RSH-CAM's own step from its k-point to the true top, and the gap of 1.1 eV is DD-RSH-CAM's by our DFT code. The step from the perfect cell's highest filled level to the valence-band top is 0.21 eV, by two DD-RSH-CAM runs in our DFT code on r²SCAN's structures: the perfect supercell at its one k-point, and the crystal's own cell on a k-mesh. Having only one k-point shifts that level, usually downwards through the exact exchange, and counting the step from it cancels that error. DD-RSH-CAM's share of exact exchange falls from 100% at short range to 8% at long range, which is the inverse of the crystal's electronic permittivity, and is half way between at 0.4 Å.", "With r²SCAN, VASP also relaxed the states that are stable or nearly so in a larger supercell, of 128 atoms whose images lie 15.4 Å apart, and corrected them likewise. That changed their energies by +0.12 eV at +1, +0.10 eV at 0 and −0.01 eV at −1. DD-RSH-CAM wasn't run in that cell, and its energies at those charges are given the same changes. A still larger cell might move a level by up to as much again, either way.", "As the Fermi level rises through the gap, the defect's charge goes from +1 to 0, then −1. (+1/0) lies 0.46 eV above the valence-band top and 0.62 eV below the conduction-band bottom. (0/−1) lies 0.85 eV above the valence-band top and 0.24 eV below the conduction-band bottom.", "Counting from the valence-band top, the study from r²SCAN's energies, in HSE06's gap of 1.1 eV, has (+1/0) at 0.47 eV; (0/−1) at 0.89 eV. That puts (+1/0) 0.67 eV and (0/−1) 0.26 eV below HSE06's conduction-band bottom.", "At a charge of −1, it has 4 Si at 2.21 to 2.63 Å, and one Si atom has moved 1.1 Å away from it. At a charge of 0, with one unpaired electron and 56% of the atoms' spin on one As and one Si, it has 5 Si at 2.27 to 2.73 Å, and one Si atom has moved 1.3 Å away from it. At a charge of +1, it has 5 Si at 2.34 to 2.84 Å, and one Si atom has moved 1.5 Å away from it.", "The defect's own relaxation in DD-RSH-CAM gained 0.01 eV at +1, 0.01 eV at 0, 0.01 eV at −1, 0.00 eV at −2 and 0.00 eV at −3.", "At a charge of +1 the defect can capture an electron from the conduction-band bottom, which frees 0.62 eV. The atoms then move, by 2.7 amu^½ Å in mass-weighted distance, and give 0.18 eV to phonons, so the emission peaks at 0.44 eV. By the forces that set off that motion, the phonons' mean energy is 30 meV. That makes the band 0.17 eV wide at half its height in the cold, and 0.24 eV at 300 K. The classical barrier to capture and the Huang–Rhys factor are too sensitive to the small forces that were left on the initial structure to be given. Any error in DD-RSH-CAM's gap passes into these energies. Stiff modes rule the phonons' mean energy, so a Huang–Rhys factor made from it would be a lower bound. This hybrid's light wasn't checked against measurement.", "The functionals r²SCAN, HSE06 and DD-RSH-CAM agree that this defect can turn positive (a donor level) or negative (an acceptor level), and that it is stable at a charge of +1, 0 and −1. A level counts here however deep it is, and needn't dope the crystal. Of the levels that can be compared, (0/−1) differs most: r²SCAN, HSE06 and DD-RSH-CAM put it 77%, 76% and 79% of the way up their gaps, and differ by 3% of the gap. These results aren't independent: each hybrid starts from r²SCAN's structures and spins and tries no other charge, and r²SCAN takes HSE06's band edges.", "The remaining notes are on the crystal's structure and ground state.", "At its size, the gap in r²SCAN is typically 20 to 40% too narrow, by our tests, and can be under half the real one."]}, "run_times": {"this_property": ["Our DFT code, r²SCAN DFPT permittivity and Born charges with their ground state (2 atoms, 7×7×7 k-mesh, 12×12×12 k-mesh for the density and further k-points of its own for the field's response): 10 s on 4 vCPUs (Intel Xeon).", "Our DFT code, RPA@r²SCAN dielectric matrix at one q-point with its ground state (2 atoms, 2×2×2 k-mesh, 362 empty bands, 150 eV screening cutoff): 2 s on 4 vCPUs (Intel Xeon).", "Our DFT code, DD-RSH-CAM single point (2 atoms, 7×7×7 k-mesh): 3 s on 16 vCPUs (Intel Xeon).", "Our DFT code, DD-RSH-CAM's screened stand-in single point with band energies (2 atoms, 7×7×7 k-mesh, bands at 3 k-points): 5 s on 16 vCPUs (Intel Xeon).", "Our DFT code, r²SCAN single point (2 atoms, 6×6×6 k-mesh): 5 s on 4 vCPUs (Intel Xeon).", "Our DFT code, HSE06 single point with band energies (2 atoms, 7×7×7 k-mesh, bands at 3 k-points): 4 s on 16 vCPUs (Intel Xeon).", "Our DFT code, r²SCAN single point with band energies (2 atoms, 432 k-points, bands at 4 k-points): 5 s on 4 vCPUs (Intel Xeon).", "Our DFT code, r²SCAN DFPT Γ-point phonons, permittivity and Born charges with their ground state (2 atoms, 7×7×7 k-mesh, 12×12×12 k-mesh for the density and further k-points of its own for the field's response): 14 s on 4 vCPUs (Intel Xeon).", "pydefect, finite-size charge corrections, 30 runs: 1 to 3 s each on 4 vCPUs (AMD EPYC), summing to 65 s.", "Our DFT code, DD-RSH-CAM single point of the perfect supercell for the step to the valence-band top (54 atoms, 1 k-point): 14 s on 16 vCPUs (Intel Xeon).", "Our DFT code, DD-RSH-CAM single point with band edges for the step to the valence-band top (2 atoms, 576 k-points): 33 s on 16 vCPUs (Intel Xeon).", "Its runs, timed or not, include those on the perfect crystal, and the semilocal search for the defect's structures."]}}